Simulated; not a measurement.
{"formula": "Rb2CuMgCl5", "space_group": "Cmc2_1", "property": "spin–orbit splittings at the band edges", "method": {"name": "r²SCAN with spin–orbit coupling", "program": "dft", "known_error": "In our tests on 11 semiconductors with no atom heavier than tellurium, r²SCAN's split-off energies were typically 5% under the measured ones (in Carrier and Wei, arXiv:cond-mat/0403409), while its gaps are usually too narrow, and its spin splittings have had only one test against measurement (Sakano et al., arXiv:1205.3005)."}, "notes": ["The bands, and so the gap, were made self-consistent with spin–orbit coupling, with no atom moved.", "Coordinates of k are in the reciprocal axes of the conventional cell.", "The remaining notes are on the crystal's structure and ground state.", "r²SCAN binds monovalent Cu in halides too weakly against divalent Cu and the metal, by 0.3 to 0.5 eV for each Cu atom in our tests against measurement. So it makes the real CuCl, CuBr and CuI unstable, and halides with less Cu too stable.", "r²SCAN+rVV10 puts Cu's and Ag's filled d levels too high, so such a compound's gap is typically 1 to 2 eV too narrow, and can close."], "structure": {"cell": {"a": 3.898, "b": 18.761, "c": 12.812}, "sites": [["Rb", "4a", 0, 0.1168, 0], ["Rb", "4a", 0, 0.1292, 0.3825], ["Cu", "4a", 0, 0.4423, 0.2469], ["Mg", "4a", 0, 0.2075, 0.6769], ["Cl", "4a", 0, 0.0729, 0.6548], ["Cl", "4a", 0, 0.2887, 0.0475], ["Cl", "4a", 0, 0.3053, 0.3103], ["Cl", "4a", 0, 0.3362, 0.6896], ["Cl", "4a", 0, 0.4975, 0.3996]], "relaxed_in": "r²SCAN+rVV10", "starting_structure": "a calculated one from the Alexandria database"}, "values": {"r²SCAN_gap_without_the_coupling_eV": 2.59, "r²SCAN_gap_with_the_coupling_eV": 2.54, "valence_top_at": "near k = (0.04, 0.96, 0)", "conduction_bottom_at": "Γ", "valence_spin_splitting_meV": 59, "valence_spin_splitting_coefficient_α_eV_Å": 0.42, "conduction_spin_splitting_meV": 0, "conduction_spin_splitting_coefficient_α_eV_Å": "under 0.05"}, "ground_state": {"method": "r²SCAN+rVV10", "program": "dft", "energy_above_hull_meV_per_atom": 43, "magnetic_order": "none"}, "notes_on_the_results": {"notes": ["Without the coupling, neither edge is a threefold level that lies clear of the other bands, so no split-off energy is given.", "Spins at the valence edge: the next level's spin isn't opposed to the edge's. The edge and the nearest level with an opposed spin lie 59 meV apart. The edge lies 0.069 Å⁻¹ from the zone-boundary point k = (0, 1, 0), where time reversal makes them meet, and 15 meV higher than the band there. Near that point they part by 2αk, with a linear coefficient α of 0.42 eV Å along [1 0 0] and next to nothing across it. The spins keep mostly to one axis, along [0 1 0]. Their component along it makes up 100% of their squared length, with each direction of k weighted by its splitting squared. Rashba's pattern makes up 50% of the spins' squared length, with the same weights.", "Spins at the conduction edge: the band's two branches lie within 1 meV of each other. Near Γ they have no splitting that is linear in k, or one with a coefficient under 0.05 eV Å."]}, "run_times": {"this_property": ["r²SCAN single point, 2 runs (18 atoms): 22 s (20 k-points) and 54 s (80 k-points) on 4 vCPUs (Intel Xeon).", "r²SCAN single point with band energies (18 atoms, 20 k-points, bands at 48 k-points): 9 s on 16 vCPUs (AMD EPYC).", "r²SCAN single point with band energies (18 atoms, 20 k-points, bands at 8 k-points): 32 s on 4 vCPUs (Intel Xeon).", "r²SCAN+SOC single point with band energies (18 atoms, 20 k-points, with a search for the band edges over many further k-points): 51 s on 16 vCPUs (AMD EPYC).", "Together these used 23 vCPU-minutes."]}}